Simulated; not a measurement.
{"property": "formation energy and charge levels of a defect in a 2D semiconductor or insulator", "host": "monolayer WS₂ (2H)", "formula": "WS2", "defect": "an adatom of Na", "symbol": "Na_ad", "series": ["Adatoms on monolayer WS₂, with what is put in changing", "Monolayers with Na as an adatom, with the host changing", "Na_ad in monolayer WS₂, with the biaxial strain changing"], "method": "Plane-wave PAW DFT in our DFT code, on a free-standing monolayer that repeats only in its plane, with no symmetry and no vibrations. r²SCAN+rVV10 made 73 rough relaxations in a cell of 48 sites at one k-point, from different sites, remade bonds, random moves and net spins, and from the lowest neutral shapes among 120 relaxations in the learned potential PET-MAD and in another. r²SCAN+rVV10 relaxed the lowest few at each charge in the main cell of 108 sites at Γ, and HSE06, which has no dispersion here, relaxed the lowest few of those, and each charge's shape at the next. r²SCAN+rVV10 also tried HSE06's lowest. rev-vdW-DF2 relaxed only r²SCAN+rVV10's lowest, or failing that HSE06's. Each of these three functionals has its own lattice, which is held. Forces were brought under 0.025 eV/Å. The charges from −2 to +2 were tried. The screened hybrid is a single point on HSE06's structure. It is r²SCAN with a share of exact exchange that follows the sheet's calculated screening, from 7% at short range to 100% at long range. Spin–orbit coupling is only in the values that name it, which are single points with any moment along the normal. Each listed charge's lowest state in the main cell was tested by our DFT code's search for lower electronic states. A charged cell is corrected to a lone defect by our own form of the dielectric-slab correction (after Komsa and others, Phys. Rev. X 4, 031044), with r²SCAN+rVV10's static polarisabilities and the far atoms' potentials. The large cell has 243 sites.", "lab_check_and_known_error": "This kind missed its lab check for levels, sites and ionisation energies, and passed it for the type of doping. The levels were measured by tunnelling in Mo and W dichalcogenides on substrates, while these sheets are free, and are themselves uncertain by 0.1 to 0.35 eV. With spin–orbit shifts added, HSE06's one-electron levels missed 21 measured depths by 0.30 eV on average (14% of the gap, against a mark of 10%), mostly by being shallower, and ordered 87% of clearly different pairs rightly. Its charge transition levels missed 12 by 0.29 eV (15%), the screened hybrid's by 0.27 (14%), and both ordered only 55% rightly. HSE06 had the measured type of doping in 24 of 26 cases, and the site, shape or spin in 10 of 14, some of them measured on thicker crystals, and two hosts' ionisation energies missed by 3% on average. Before doubtful measurements were set aside those were 25 of 29, 10 of 15 and, for three hosts, 6%. No formation energy was checked against a measurement. In r²SCAN+rVV10, and mostly in Mo and W dichalcogenides, a cell about twice as large moved formation energies and levels by 0.02 eV on average (under 1% of the mean energy or gap), though a shallow carrier's can move by 0.2. In that functional VASP repeated 49 formation energies to 0.02 eV on average (0.7% of their mean size), and 99 levels to under 0.01 eV (0.3% of the gap). In 59 cases from across this kind, a search with three times the starts found an HSE06 state that was over 0.1 eV lower (4% of a typical gap) at 10 of 195 charges, by up to 0.85 eV, though at none in a Mo or W dichalcogenide.", "definitions": "A defect counts as named while its guests stay near their sites and no other atom leaves its own by most of a bond. Other defects of the same atoms, such as swaps, weren't searched in full. Charge transition levels are thermodynamic, between the lowest shapes and spins found at each charge, and include the weakly screened energy of charging a sheet in vacuum. Of the band gaps, only the screened hybrid's and G₀W₀'s have that energy too, so a level just beyond another method's edge (a negative depth) can be inside a free sheet's gap. The screened hybrid's depths can be a few tenths of an eV too large, as its gap is mostly wider than G₀W₀'s and lacks spin–orbit coupling. A substrate or a dielectric would narrow the gap, and make donors and acceptors shallower. A carrier spreads over the cell if its mean weight on the outer half of the atoms is over 60% of that on all. A charge that is only such a carrier isn't counted, and a method that doesn't hold a charge has no value for its levels. A defect that is positive at mid-gap acts as a donor, and one that is negative as an acceptor, while a neutral one may still be a deep trap. There two charges are given where a level lies within 0.1 eV, and a neutral defect's spread carrier counts as given up. The screening length is 2π times the in-plane polarisability. One-electron levels are Kohn–Sham eigenvalues above that method's valence band, aligned by the far atoms with no charge correction. They're among the ten bands on either side of the last filled one, less those that spread over the cell. Without spin or spin–orbit coupling each holds two electrons. HSE06's solid reservoirs have r²SCAN+rVV10's cells, which are scaled to its own minimum unless they hold layers, chains or molecules. In a limit that is rich in one of the host's elements, the monolayer sets the other's, and no further compound is considered. A method in which the monolayer is unstable against its elements has no such limits. Heights count from the bent sheet, and nearest atoms are in Å from the defect's middle, with z along the normal. Moments are Hirshfeld's. A small v is a vacancy.", "notes": ["At the charge +2, r²SCAN+rVV10 didn't hold a further hole at the defect.", "At the charge -1, r²SCAN+rVV10 didn't hold a further electron at the defect.", "At the charge -2, r²SCAN+rVV10 didn't hold a further electron at the defect."], "host_values": {"lattice_constants_Å": {"HSE06": [3.159], "r²SCAN+rVV10": [3.17], "rev-vdW-DF2": [3.173]}, "bonds_in_HSE06_Å": {"W–S": [2.4]}, "band_gap_eV": {"HSE06": 2.36, "screened hybrid": 2.93, "r²SCAN+rVV10": 1.97, "rev-vdW-DF2": 1.86, "r²SCAN+rVV10 with spin–orbit coupling": 1.71, "G₀W₀ from r²SCAN, on HSE06's structure": 2.7}, "valence_band_from_the_vacuum_eV": {"HSE06": -6.11, "screened hybrid": -6.43, "r²SCAN+rVV10": -5.95, "rev-vdW-DF2": -5.93, "r²SCAN+rVV10 with spin–orbit coupling": -5.72}, "static_screening_length_in_r²SCAN+rVV10_Å": 37.7, "formation_energy_eV_per_formula_unit": {"HSE06": -2.74, "r²SCAN+rVV10": -2.55, "rev-vdW-DF2": -2.49}}, "formation_energy_when_neutral_eV": {"caution": "Some of these results are doubtful; see the notes after them.", "from bcc Na": {"HSE06": 0.25, "r²SCAN+rVV10": -0.04, "rev-vdW-DF2": 0.06, "r²SCAN+rVV10 in the large cell": -0.02}, "notes_on_the_results": {"caution": ["A carrier spreads over the cell, so this value depends on the cell's size. In r²SCAN+rVV10 it moves by +0.24 eV from Γ to the zone's boundary."]}}, "energy_released_as_the_free_neutral_atom_joins_the_sheet_eV": {"HSE06": 0.8, "r²SCAN+rVV10": 1.18, "rev-vdW-DF2": 0.95, "r²SCAN+rVV10 in the large cell": 1.15}, "charge_with_the_Fermi_level_at_mid_gap": {"HSE06": "+1", "screened hybrid": "+1", "r²SCAN+rVV10": "+1", "rev-vdW-DF2": "+1"}, "charges_stable_within_the_gap": {"HSE06": [1, 0], "screened hybrid": [1, 0]}, "charge_transition_levels": [{"transition": "(+1/0)", "caution": "Some of these results are doubtful; see the notes after them.", "from_the_vacuum_eV": {"HSE06": -4.21, "screened hybrid": -4.26, "r²SCAN+rVV10": -4.37, "rev-vdW-DF2": -4.49, "r²SCAN+rVV10 with spin–orbit coupling": -4.4, "r²SCAN+rVV10 in the large cell": -4.32}, "above_the_valence_band_eV": {"HSE06": 1.9, "screened hybrid": 2.17, "r²SCAN+rVV10": 1.58, "rev-vdW-DF2": 1.44, "r²SCAN+rVV10 with spin–orbit coupling": 1.33, "r²SCAN+rVV10 in the large cell": 1.63}, "below_the_conduction_band_eV": {"HSE06": 0.46, "screened hybrid": 0.76, "r²SCAN+rVV10": 0.39, "rev-vdW-DF2": 0.42, "r²SCAN+rVV10 with spin–orbit coupling": 0.39, "r²SCAN+rVV10 in the large cell": 0.34}, "notes_on_the_results": {"caution": ["A carrier spreads over the cell, so this is a shallow, band-like level whose depth is mostly set by the cell's size, above all in the screened hybrid. In r²SCAN+rVV10 it moves by +0.24 eV from Γ to the zone's boundary."]}}], "agreement_of_the_methods": "HSE06, r²SCAN+rVV10 and rev-vdW-DF2 disagree on the sign of the formation energy from the elements, and span 0.29 eV, or 116% of the largest. HSE06, screened hybrid, r²SCAN+rVV10 and rev-vdW-DF2 agree on its charge at mid-gap. From the vacuum, the 4 functionals' (+1/0) levels span 0.28 eV, or 12% of HSE06's gap.", "states": [{"charge": 1, "method": "HSE06", "net_spin_μB": 0, "structure": "One Na lies 2.17 Å beyond the sheet's outer plane of atoms, in line with a site of W along the normal, with 3 S at 2.84 Å and 1 W at 3.73 Å.", "Bader_charges_e": ["Na +0.92"], "one_electron_levels_in_the_gap_eV": {"HSE06": [], "r²SCAN+rVV10 with spin–orbit coupling": []}, "charge_correction_eV": 1.06, "nearest_atoms": ["Na 0.00 0.00 3.73", "S 0.00 1.83 1.56", "S -1.59 -0.92 1.56", "S 1.59 -0.92 1.56", "W 0.00 0.00 0.01"], "next_states_found": [{"higher_by_eV": {"HSE06": 0.03}, "net_spin_μB": 0, "structure": "One Na lies 2.19 Å beyond the sheet's outer plane of atoms, in a hollow, with 3 S at 2.86 Å."}]}, {"charge": 0, "method": "HSE06", "net_spin_μB": 1, "structure": "One Na lies 2.05 Å beyond the sheet's outer plane of atoms, in line with a site of W along the normal, with 3 S at 2.77 Å and 1 W at 3.61 Å.", "largest_moments_μB": ["W 0.15", "W 0.07", "W 0.07", "W 0.07", "W 0.06", "W 0.06", "W 0.06"], "Bader_charges_e": ["Na +0.90"], "electrons_spread_over_the_cell": 1, "one_electron_levels_in_the_gap_eV": {"HSE06": [], "r²SCAN+rVV10 with spin–orbit coupling": []}, "nearest_atoms": ["Na 0.00 0.00 3.62", "S 1.60 -0.92 1.55", "S -1.60 -0.92 1.55", "S 0.00 1.84 1.55", "W 0.00 0.00 0.00"], "next_states_found": [{"higher_by_eV": {"HSE06": 0.04}, "net_spin_μB": 1, "structure": "One Na lies 2.07 Å beyond the sheet's outer plane of atoms, in a hollow, with 3 S at 2.78 Å."}]}], "lowest_neutral_shapes_of_the_search": [{"method": "r²SCAN+rVV10, roughly, in the small cell", "above_the_lowest_eV": 0.0, "net_spin_μB": 1, "structure": "One Na lies 2.03 Å beyond the sheet's outer plane of atoms, in line with a site of W along the normal, with 3 S at 2.74 (×2) and 2.76 Å and 1 W at 3.60 Å."}, {"method": "r²SCAN+rVV10, roughly, in the small cell", "above_the_lowest_eV": 0.03, "net_spin_μB": 1, "structure": "One Na lies 2.08 Å beyond the sheet's outer plane of atoms, in a hollow, with 3 S at 2.76 (×2) and 2.78 Å."}], "run_times": ["r²SCAN+rVV10 single point in our DFT code (48 atoms): 13 s on 4 vCPUs (AMD EPYC).", "r²SCAN+rVV10 rough relaxations of the search, up to eight in turn, in our DFT code, 15 runs (49 atoms): 108 to 4,565 s each on 4 vCPUs (AMD EPYC, Intel Xeon).", "relaxations with a learned potential, and not DFT (49 atoms): 7 s on one shared H100.", "relaxations with the learned potential PET-MAD, and not DFT (49 atoms): 71 s on 16 vCPUs (Intel Xeon).", "r²SCAN+rVV10 single point in our DFT code, 4 runs (108 to 109 atoms): 21 to 76 s each on 16 vCPUs (AMD EPYC, Intel Xeon).", "r²SCAN+rVV10 relaxation in our DFT code, 13 runs (109 atoms): 38 to 1,852 s each on 16 vCPUs (AMD EPYC, Intel Xeon).", "HSE06 single point in our DFT code (108 atoms): 15 s on one H200.", "HSE06 relaxation in our DFT code, 4 runs (109 atoms): 75 to 437 s each on 16 vCPUs (AMD EPYC).", "HSE06 search for a lower electronic state in our DFT code, 2 runs (109 atoms): 36 to 51 s each on one H200.", "HSE06 search for a lower electronic state in our DFT code, 2 runs (109 atoms): 504 to 1,027 s each on 32 vCPUs (AMD EPYC, Intel Xeon).", "r²SCAN+rVV10 search for a lower electronic state in our DFT code, 4 runs (109 atoms): 118 to 3,210 s each on 16 vCPUs (AMD EPYC, Intel Xeon).", "screened hybrid single point in our DFT code (108 atoms): 20 s on one H200.", "screened hybrid single point with a search for a lower electronic state in our DFT code (109 atoms): 32 s on one H200.", "rev-vdW-DF2 single point in our DFT code (108 atoms): 19 s on 16 vCPUs (AMD EPYC).", "rev-vdW-DF2 relaxation with a search for a lower electronic state in our DFT code, 2 runs (109 atoms): 48 to 208 s each on 16 vCPUs (AMD EPYC).", "r²SCAN+rVV10 spin–orbit single point in our DFT code (108 atoms): 9 s on one H200.", "r²SCAN+rVV10 spin–orbit single point with a search for a lower electronic state in our DFT code, 2 runs (109 atoms): 15 to 32 s each on one H200.", "r²SCAN+rVV10 single point in our DFT code (243 atoms): 12 s on one H100.", "r²SCAN+rVV10 relaxation in our DFT code, 2 runs (244 atoms): 14 to 20 s each on one H200.", "screened hybrid single point with a search for a lower electronic state in our DFT code (109 atoms): 118 s on one H100."]}